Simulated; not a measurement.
{"formula": "LaAg4ZnAl2", "space_group": "R-3m", "property": "plasma frequency and Fermi velocity", "method": {"name": "r²SCAN", "program": "The DFT code and BoltzTraP2 26.3.1", "known_error": "In our tests on 28 metals, its plasma frequencies missed the measured ones by 13% in the median and were mostly too high, most of all in the magnets Fe and FeSn, at 1.7 and 2.6 times the measured."}, "notes": ["BoltzTraP2 interpolated the bands from 1008 irreducible k-points. The sums over the Fermi surface are at 300 K, without spin–orbit coupling. The plasma frequency is Drude's, unscreened. All electrons are taken to have one mean free path λ, which isn't calculated. Correlations that make electrons heavier are left out."], "values": {"plasma_frequency_eV": 5.12, "rms_fermi_velocity_1e5_m_per_s": 6.75, "resistivity_times_mean_free_path_1e-16_ohm_m2": 14.0, "lowest_plasma_frequency_eV": 3.52, "highest_plasma_frequency_eV": 5.76, "resistivity_times_mean_free_path_along_best_axis_1e-16_ohm_m2": 11.5, "resistivity_times_mean_free_path_along_worst_axis_1e-16_ohm_m2": 24.2}, "structure": {"cell": {"a": 4.455, "c": 27.35}, "sites": [["La", "3a", 0, 0, 0], ["Ag", "6c", 0, 0, 0.1356], ["Ag", "6c", 0, 0, 0.4055], ["Zn", "3b", 0, 0, 0.5], ["Al", "6c", 0, 0, 0.243]], "relaxed_in": "r²SCAN", "starting_structure": "a calculated one from the Alexandria database"}, "ground_state": {"method": "r²SCAN", "program": "dft", "energy_above_hull_meV_per_atom": 113, "magnetic_order": "none"}, "notes_on_the_results": {"notes": ["The plasma frequency is 5.76 eV in the ab plane and 3.52 along c, with a root mean square of 5.12. On their own k-mesh, these sums have 0.43 states per eV and atom at the Fermi level.", "The resistivity times λ is 11.5 × 10⁻¹⁶ Ω m² in the ab plane and 24.2 along c, with a harmonic mean of 14.0."]}, "run_times": {"this_property": ["r²SCAN single point with band energies (8 atoms, 338 k-points, bands at 60 k-points): 15 s on 4 vCPUs (AMD EPYC).", "r²SCAN single point with band energies, 6 runs (8 atoms, 338 k-points): from 7 s (bands at 144 k-points) to 18 s (bands at 1,008 k-points) on 16 vCPUs (AMD EPYC), summing to 71 s.", "BoltzTraP2, band interpolation and Boltzmann transport, 4 runs (8 atoms, 7 bands): from 12 s (391 irreducible k-points) to 22 s (1,008 irreducible k-points) on 4 vCPUs (Intel Xeon), summing to 72 s.", "Together these used 25 vCPU-minutes."]}}